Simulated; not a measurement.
{"formula": "Y3Mg3RhAl2", "space_group": "P-62m", "property": "electric field gradients and quadrupole couplings", "method": {"name": "r²SCAN", "program": "dft", "known_error": "In our tests on 74 crystals, 83 quadrupole couplings of various elements lay typically 10% from the measured ones, and within 25% four times in five, though small ones can be far off."}, "notes": ["The gradients are for atoms at rest. Vzz is the tensor's principal value of largest size. A coupling is the size of eQVzz/h, for the isotope's tabulated quadrupole moment Q (Stone, IAEA, INDC(NDS)-0833, 2021)."], "caution": "Some of these results are doubtful; see the notes after them.", "structure": {"cell": {"a": 7.367, "c": 4.371}, "sites": [["Y", "3f", 0.4032, 0, 0], ["Mg", "3g", 0.7659, 0, 0.5], ["Rh", "1a", 0, 0, 0], ["Al", "2d", "1/3", "2/3", 0.5]], "relaxed_in": "r²SCAN", "starting_structure": "a calculated one from the Open Quantum Materials Database"}, "values": {"sites": {"Y": {"Vzz_1e21_V_per_m2": -3.95, "asymmetry": 0.66}, "Mg": {"Vzz_1e21_V_per_m2": -0.35, "asymmetry": 0.47, "isotope": "25Mg", "quadrupole_coupling_size_MHz": 1.69, "highest_NQR_line_MHz": 0.486}, "Rh": {"Vzz_1e21_V_per_m2": -1.82, "asymmetry": 0.0}, "Al": {"Vzz_1e21_V_per_m2": -1.2, "asymmetry": 0.0, "Vzz_axis": "along c", "isotope": "27Al", "quadrupole_coupling_size_MHz": 4.25, "highest_NQR_line_MHz": 1.28}}}, "ground_state": {"method": "r²SCAN", "program": "dft", "energy_above_hull_meV_per_atom": 53, "magnetic_order": "none"}, "notes_on_the_results": {"notes": ["By Löwdin's projections, Al's p orbital along the axis of Vzz holds 1.01 electrons, and the two across it 1.00 each on average. These counts move charge from anions to cations, so they compare only between sites with like neighbours, and to about 0.03 electron. In our tests an imbalance of under 0.2 electron followed the gradient poorly.", "At Y, Mg and Rh, a coarser mesh of k-points may change the gradient by up to a quarter, or by 0.04 × 10²¹ V/m² where it is small."]}, "run_times": {"this_property": ["r²SCAN single point with electric field gradients (9 atoms, 2,299 k-points): 10 s on 16 vCPUs (AMD EPYC).", "r²SCAN single point with electric field gradients (9 atoms, 1,215 k-points): 20 s on 4 vCPUs (AMD EPYC).", "r²SCAN single point (9 atoms, 539 k-points): 16 s on 4 vCPUs (AMD EPYC).", "Together these used 5.1 vCPU-minutes."]}}